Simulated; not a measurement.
{"formula": "La2YAl3", "space_group": "Cmmm", "property": "orbital make-up of the electronic states", "method": {"name": "r²SCAN, with Löwdin's projections of the states", "program": "our DFT code", "known_error": "In our tests on 61 crystals, our DFT code and VASP agreed within 0.05 eV on a centre and 1 point on a share nine times in ten, but another choice of orbitals often changes a share by 10 to 60% of itself, and typically moves a centre by 0.1 eV, or by 0.3 for an early metal's d and 0.7 for a metal's p."}, "notes": ["Our DFT code projects the states on free atoms' orbitals, made orthogonal by Löwdin's method, and our own script averages over energy, so counts and shares are approximate.", "A shell's centre is the mean energy of the middle 80% of its filled states, over all its element's atoms, and its marks are the means around their 10% and 90% points. Its count includes its share of the bonds, so a formally empty shell has one too.", "Energies are from the Fermi level, and states are counted down to −12 eV, or −17 for La 5d, Y 4d and Al 3p. A shell may have gaps between its marks, so its centre is a mean and needn't be a level. Weight in a distant band can pull a mark far out, and the centre too.", "Densities of states are of both spins, and are converged to about 5%, except beside narrow peaks and in dips. Those at the Fermi level are averaged over about 0.1 eV, so beside a steep edge they take in its tail.", "The rest of the states lies in shells that aren't named, such as most elements' outer s, or in no orbital, as between the atoms. Most metals' empty p shells aren't projected on, so their neighbours' counts and shares take in part of that weight.", "The d shells of La and Y are wide enough to take in part of the neighbours' states, so their weight in the filled states and at the Fermi level can be too high.", "The f shell of La is empty in the free atom, so its count is mixed in from other states, and its weight in the filled states and at the Fermi level depends much on the projection."], "structure": {"cell": {"a": 5.293, "b": 15.922, "c": 7.472}, "sites": [["La", "2a", 0, 0, 0], ["La", "2d", 0, 0, 0.5], ["La", "4i", 0, 0.3385, 0], ["Y", "4j", 0, 0.3329, 0.5], ["Al", "4l", 0, 0.5, 0.267], ["Al", "8n", 0, 0.1719, 0.2659]], "relaxed_in": "r²SCAN", "starting_structure": "a calculated one from the Alexandria database"}, "values": {"filled_shells": {"La 5d": {"electrons_per_atom": 2.4, "centre_eV": -1.97, "lower_mark_eV": -5.0, "upper_mark_eV": -0.4}, "La 4f": {"electrons_per_atom": 0.2, "centre_eV": -1.08, "lower_mark_eV": -3.1, "upper_mark_eV": -0.2}, "Y 4d": {"electrons_per_atom": 2.1, "centre_eV": -2.02, "lower_mark_eV": -4.9, "upper_mark_eV": -0.4}, "Al 3p": {"electrons_per_atom": 2.0, "centre_eV": -1.76, "lower_mark_eV": -4.1, "upper_mark_eV": -0.6}}, "states_at_the_fermi_level_per_eV_per_atom": 0.33, "mean_states_per_eV_per_atom_in_ranges_from_the_fermi_level": {"−1.5 to 0 eV": 0.67, "−0.3 to 0 eV": 0.4, "0 to 0.3 eV": 0.34, "0 to 1.5 eV": 1.02}, "shares_at_the_fermi_level_percent": {"La 5d": 37, "Al 3p": 26, "Y 4d": 17, "La 4f": 7, "the rest": 12}, "states_at_the_fermi_level_per_eV_per_atom_of_its_element": {"La 5d": 0.37, "La 4f": 0.073, "Y 4d": 0.33, "Al 3p": 0.17}}, "ground_state": {"method": "r²SCAN", "program": "our DFT code", "energy_above_hull_meV_per_atom": 73, "magnetic_order": "none"}, "notes_on_the_results": {"notes": ["Within 1.5 eV of the Fermi level the density of states, per eV and atom and averaged over about 0.1 eV, is highest (1.88) at +0.90 eV. Within 1.5 eV of the Fermi level it is lowest (0.33) at the Fermi level."]}, "run_times": {"this_property": ["Our DFT code, r²SCAN single point with density of states (12 atoms, 245 k-points, 1,521-point k-mesh for the density of states): 38 s on 16 vCPUs (AMD EPYC)."]}}